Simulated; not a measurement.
{"formula": "Y5Ni2Cu", "space_group": "I4/mcm", "property": "Bader charges", "method": {"name": "r²SCAN, with Bader's analysis of the density", "program": "our DFT code", "known_error": "In our tests on over 100 crystals, our DFT code's and VASP's mean charges of an element differed by 0.01 e in the median, and by about 0.3 e at most, in perchlorates, where our DFT code's match a calculation with all the electrons."}, "notes": ["A Bader charge is not an oxidation state: in a salt it's usually smaller, and in an alloy it also counts how the atoms share the space.", "Our own script averages the atoms' charges, and gives any maximum of the density on a bond between two like atoms of a non-metal or metalloid to those atoms.", "Electrons between the atoms, as in an electride, count as an atom's unless the density has a maximum there."], "values": {"mean_charges_e": {"Y": 1.25, "Ni": -2.05, "Cu": -2.13}, "mean_basin_volumes_Å3": {"Y": 19.7, "Ni": 26.9, "Cu": 33.9}}, "structure": {"cell": {"a": 7.563, "c": 13.008}, "sites": [["Y", "4c", 0, 0, 0], ["Y", "16l", 0.1639, 0.6639, 0.1393], ["Ni", "8h", 0.3765, 0.8765, 0], ["Cu", "4a", 0, 0, 0.25]], "relaxed_in": "r²SCAN", "starting_structure": "a calculated one from the Alexandria database"}, "ground_state": {"method": "r²SCAN", "program": "our DFT code", "energy_above_hull_meV_per_atom": 49, "magnetic_order": "none"}, "run_times": {"this_property": ["Our DFT code, r²SCAN single point with Bader charges (16 atoms, 245 k-points): 62 s on 4 vCPUs (Intel Xeon)."]}}